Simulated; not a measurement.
{"formula": "RuP", "space_group": "Pnma", "property": "surface energy and work function", "of": {"face": "(1 0 1)", "termination": "P, with P at 0.54 Å and Ru at 0.65 Å beneath it as cut"}, "method": {"name": "r²SCAN on a slab", "program": "dft", "known_error": "In our r²SCAN tests on four faces of Fe and Ni, work functions were 0.25 to 1.0 eV too low, and Fe's mean surface energy matched measurement; other magnets' are untested."}, "notes": ["The slab was started in the crystal's magnetic order, and no other was tried at the face.", "The surface stress is rough: in our test on one face of a metal, it went from 0.8 to 1.9 N/m with the mesh and the thickness.", "The cut breaks 22.8 Ru–P (2.33 to 2.46 Å) and 7.6 Ru–Ru (2.81 Å) bonds per nm², besides 15.2 P–P (2.76 Å) contacts, for the two new faces together.", "The slab is bare and stoichiometric. A learned potential (PET-OMat) chose its cut and starting positions, from which r²SCAN relaxed it. A reconstruction may have been missed, and no other thickness was tried."], "caution": "The crystal's structure or ground state is in some doubt; see the notes after the results.", "structure": {"cell": {"a": 5.527, "b": 3.187, "c": 6.121}, "sites": [["Ru", "4c", 0.0109, 0.25, 0.2068], ["P", "4c", 0.3101, 0.25, 0.9338]], "relaxed_in": "r²SCAN", "starting_structure": "a calculated one from the Materials Project", "slab": {"atoms": 24, "thickness_A": 12.3, "surface_cell": {"a": 3.19, "b": 8.25, "gamma": 90.0}}}, "values": {"surface_energy_J_per_m2": 1.49, "work_function_eV": 5.17, "tensile_surface_stress_averaged_over_directions_N_per_m": 4.5, "outer_atoms_move_out_from_slab_middle_A": {"P": -0.13}}, "ground_state": {"method": "r²SCAN", "program": "dft", "energy_above_hull_meV_per_atom": 0, "magnetic_order": "antiferromagnetic"}, "notes_on_the_results": {"notes": ["The remaining notes are on the crystal's structure and ground state.", "DFT often gives a metal weak moments that the real one lacks, so this one's may not be real."]}, "run_times": {"this_property": ["The learned potential PET-OMat, first guess at the structure, which DFT may not use (8 atoms): 10 s on 4 vCPUs (AMD EPYC).", "The learned potential PET-OMat, screening and relaxations of candidate slabs, 3 runs (at most 96 atoms): from 29 s (1 face) to 2.5 min (13 faces) on 16 vCPUs (Intel Xeon), summing to 3.5 min.", "r²SCAN relaxation in a fixed cell, 4 runs (spin-polarised, cell with vacuum): from 57 s (16 atoms, 84 k-points, 6 steps) to 2.8 min (32 atoms, 42 k-points, 7 steps) on 16 vCPUs (AMD EPYC), summing to 8.4 min.", "r²SCAN single point, 7 runs: from 12 s (8 atoms, 1,840 k-points) to 90 s (24 atoms, 119 k-points, spin-polarised, cell with vacuum) on 16 vCPUs (AMD EPYC), summing to 5.8 min.", "Together these used 4.8 vCPU-hours.", "These runs were for 3 cuts of its faces together."]}}